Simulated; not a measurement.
{"formula": "Ag2MgGeO4", "space_group": "I-4", "property": "Seebeck coefficient against doping and temperature", "of": {"carriers": "electrons"}, "method": {"name": "Boltzmann equation at a constant relaxation time, on HSE06's bands with spin–orbit coupling, as our own script fitted them to its levels and r²SCAN's", "program": "The DFT code and BoltzTraP2 26.3.1", "known_error": "In our tests on 16 doped crystals with gaps under 1 eV in r²SCAN, it missed 66 measured coefficients by 20 μV/K in the median, and nine in ten by under 70."}, "notes": ["BoltzTraP2 interpolated the bands from 207 k-points that symmetry leaves distinct, and misses further points near the edges by about 1 meV.", "Each mass is that of one parabolic band with as many electrons and the same conductivity or Seebeck coefficient.", "The values without an axis are for grains of all orientations side by side.", "While one sign of carrier conducts, the coefficient depends on how the relaxation time changes with energy, and not on its length. The second set of values has scattering in proportion to the density of states, which in doped crystals missed measurements by more, nearly always falling short, and sometimes had the wrong sign.", "The highest power factor is sought among the dopings of 10¹⁷ to 10²¹ per cm³ that give the coefficient the carriers' own sign, and leave the Fermi level within 0.5 eV of the gap.", "Doping only moves the Fermi level in the static crystal's bands, which is crude at 10²¹ per cm³. Phonon drag and polarons are left out, and whether the crystal can be so doped or so heated isn't calculated.", "The remaining notes are on the crystal's structure and ground state.", "r²SCAN puts Cu's and Ag's filled d levels too high, so such a compound's gap is typically 0.8 to 1.5 eV too narrow, and can close."], "caution": "Some of these results are doubtful; see the notes after them.", "values": {"net_doping_per_cm3": [1e+18, 1e+19, 1e+20, 1e+21], "seebeck_coefficient_microvolt_per_K": {"300 K": [-354, -169, -48, null], "600 K": [-444, -250, -92, null], "900 K": [-498, -302, -129, null]}, "seebeck_coefficient_with_scattering_by_density_of_states_microvolt_per_K": {"300 K": [-305, -129, -28, null], "600 K": [-394, -204, -59, null], "900 K": [-447, -253, -88, null]}, "seebeck_coefficient_by_axis_microvolt_per_K": {"a": {"300 K": [-354, -169, -48, null], "600 K": [-444, -251, -92, null], "900 K": [-498, -302, -129, null]}, "c": {"300 K": [-353, -168, -48, null], "600 K": [-443, -250, -92, null], "900 K": [-497, -302, -128, null]}}, "conductivity_over_relaxation_time_1e18_per_ohm_m_s": {"300 K": [0.082, 0.81, 7.6, null], "600 K": [0.08, 0.79, 7.5, null], "900 K": [0.077, 0.77, 7.3, null]}, "conductivity_over_relaxation_time_by_axis_1e18_per_ohm_m_s": {"a": {"300 K": [0.083, 0.83, 7.7, null], "600 K": [0.081, 0.81, 7.6, null], "900 K": [0.079, 0.78, 7.5, null]}, "c": {"300 K": [0.079, 0.78, 7.2, null], "600 K": [0.077, 0.76, 7.1, null], "900 K": [0.074, 0.74, 7.0, null]}}, "fermi_level_above_the_conduction_band_bottom_eV": {"300 K": [-0.04, 0.04, 0.22, null], "600 K": [-0.14, -0.01, 0.21, null], "900 K": [-0.25, -0.07, 0.19, null]}, "conductivity_mass_in_electron_masses": {"300 K": [0.34, 0.35, 0.37, null], "600 K": [0.35, 0.36, 0.38, null], "900 K": [0.37, 0.37, 0.38, null]}, "seebeck_mass_in_electron_masses": {"300 K": [0.34, 0.34, 0.35, null], "600 K": [0.34, 0.34, 0.35, null], "900 K": [0.34, 0.35, 0.35, null]}, "highest_power_factor_over_relaxation_time_1e10_W_per_m_K2_s": {"300 K": 2.4, "600 K": 6.7, "900 K": 12}, "doping_at_that_power_factor_per_cm3": {"300 K": 2e+19, "600 K": 5e+19, "900 K": 9e+19}, "seebeck_coefficient_at_that_power_factor_microvolt_per_K": {"300 K": -134, "600 K": -134, "900 K": -133}, "gap_of_these_bands_eV": 1.93}, "structure": {"cell": {"a": 5.054, "c": 8.599}, "sites": [["Ag", "2a", 0, 0, 0], ["Ag", "2c", 0, 0.5, 0.25], ["Mg", "2b", 0, 0, 0.5], ["Ge", "2d", 0, 0.5, 0.75], ["O", "8g", 0.1624, 0.2665, 0.6324]], "relaxed_in": "r²SCAN", "starting_structure": "a calculated one from the Alexandria database"}, "ground_state": {"method": "r²SCAN", "program": "dft", "energy_above_hull_meV_per_atom": 42, "magnetic_order": "none"}, "notes_on_the_results": {"notes": ["The bands are r²SCAN's, corrected by a fit to HSE06's own levels at 56 k-points. Near the edges the fit misses a point that is left out of it by about 2 meV, on average.", "The bands have a gap of 1.93 eV, against a gap of 0.77 eV in r²SCAN with spin–orbit coupling.", "Within 0.3 eV of their bottom, the conduction bands have minima at Γ (one valley).", "A null Seebeck coefficient at one doping is where the Fermi level would lie over 0.5 eV beyond the gap, which wasn't calculated."]}, "run_times": {"this_property": ["r²SCAN+SOC single point with band energies, 5 runs (8 atoms, 6×6×6 k-mesh): from 10 s (bands at 14 k-points) to 21 s (bands at 142 k-points) on 16 vCPUs (AMD EPYC), summing to 69 s.", "Gaussian-process model of a hybrid's correction to the bands, 3 runs: 2 to 4 s each on 4 vCPUs (AMD EPYC), summing to 8 s.", "HSE06+SOC single point with band energies, 2 runs (8 atoms, 32 k-points, light settings): 45 s (bands at 20 k-points) and 54 s (bands at 28 k-points) on 16 vCPUs (AMD EPYC).", "BoltzTraP2, band interpolation and Boltzmann transport (8 atoms, 12 bands, 207 irreducible k-points): 19 s on 4 vCPUs (AMD EPYC).", "BoltzTraP2, band interpolation and search for valleys (8 atoms, 12 bands, 207 irreducible k-points): 8 s on 4 vCPUs (AMD EPYC).", "Together these used 47 vCPU-minutes."]}}